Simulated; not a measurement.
{"formula": "Sr3Pd4Sn7", "space_group": "C2/m", "property": "electric field gradients and quadrupole couplings", "method": {"name": "r²SCAN", "program": "our DFT code", "known_error": "In our tests on 74 crystals, 83 quadrupole couplings of various elements lay typically 10% from the measured ones, and within 25% four times in five, though small ones can be far off."}, "notes": ["The gradients are for atoms at rest. Vzz is the tensor's principal value of largest size. A coupling is the size of eQVzz/h, for the isotope's tabulated quadrupole moment Q (Stone, IAEA, INDC(NDS)-0833, 2021). A site's number counts its element's sites in the structure's order.", "Spin–orbit coupling is left out, which can move the gradients at and beside Sn. In our tests it moved some heavy elements' by next to nothing, and Bi's in Bi₂Se₃ by over half."], "caution": "Some of these results are doubtful; see the notes after them.", "structure": {"cell": {"a": 17.261, "b": 4.629, "c": 10.331, "beta": 125.33}, "sites": [["Sr", "2a", 0, 0, 0], ["Sr", "4i", 0.3158, 0, 0.3119], ["Pd", "4i", 0.128, 0, 0.8562], ["Pd", "4i", 0.342, 0, 0.715], ["Sn", "2c", 0, 0, 0.5], ["Sn", "4i", 0.1642, 0, 0.4258], ["Sn", "4i", 0.3189, 0, 0.9574], ["Sn", "4i", 0.4978, 0, 0.2734]], "relaxed_in": "r²SCAN", "starting_structure": "a calculated one from the Alexandria database"}, "values": {"sites": {"Sr1": {"Vzz_1e21_V_per_m2": 1.4, "asymmetry": 0.86, "isotope": "87Sr", "quadrupole_coupling_size_MHz": 10.3, "highest_NQR_line_MHz": 1.61}, "Sr2": {"Vzz_1e21_V_per_m2": 2.93, "asymmetry": 0.31, "isotope": "87Sr", "quadrupole_coupling_size_MHz": 21.6, "highest_NQR_line_MHz": 3.57}, "Pd1": {"Vzz_1e21_V_per_m2": -3.27, "asymmetry": 0.32, "Vzz_axis": "along b", "isotope": "105Pd", "quadrupole_coupling_size_MHz": 52.1, "highest_NQR_line_MHz": 15.3}, "Pd2": {"Vzz_1e21_V_per_m2": 1.68, "asymmetry": 0.79, "Vzz_axis": "at 35° to its shortest bond (to Sn)", "isotope": "105Pd", "quadrupole_coupling_size_MHz": 26.9, "highest_NQR_line_MHz": 7.35}, "Sn1": {"Vzz_1e21_V_per_m2": -15.2, "asymmetry": 0.42}, "Sn2": {"Vzz_1e21_V_per_m2": 16.1, "asymmetry": 0.93}, "Sn3": {"Vzz_1e21_V_per_m2": 4.17, "asymmetry": 0.42}, "Sn4": {"Vzz_1e21_V_per_m2": -7.16, "asymmetry": 0.75}}}, "ground_state": {"method": "r²SCAN", "program": "our DFT code", "energy_above_hull_meV_per_atom": 48, "magnetic_order": "none"}, "notes_on_the_results": {"notes": ["At Pd1, a coarser mesh of k-points changes the gradient by 5%.", "At Pd2, a coarser mesh of k-points changes the gradient by 10%.", "By Löwdin's projections, Pd1's d orbitals hold 9.38 electrons, and dxy + dx²−y² − (dxz + dyz)/2 − dz² is +0.03, with z along the axis of Vzz; Pd2's d orbitals hold 9.35 electrons, and dxy + dx²−y² − (dxz + dyz)/2 − dz² is +0.02, with z along the axis of Vzz. These counts move charge from anions to cations, so they compare only between sites with like neighbours, and to about 0.03 electron. A positive imbalance makes Vzz more positive, but uneven p orbitals, which aren't counted, often outweigh it.", "The gradient at Pd1 and Pd2 is what is left of large parts that cancel. In our repeats of gradients over 0.3 × 10²¹ V/m² that passed our other checks, our DFT code's and VASP's sizes differed by over a quarter at 3 of 36 sites of Pd and 12 of 55 of Pt.", "At Sr1, Sr2, Sn1, Sn2, Sn3 and Sn4, a coarser mesh of k-points may change the gradient by up to a quarter, or by 0.04 × 10²¹ V/m² where it is small.", "Where the asymmetry is near 1, Vzz's sign and axis say little."]}, "run_times": {"this_property": ["Our DFT code, r²SCAN single point with electric field gradients, 2 runs (14 atoms): 18 s (288 k-points) and 40 s (640 k-points) on 16 vCPUs.", "Our DFT code, r²SCAN single point (14 atoms, 288 k-points): 31 s on 16 vCPUs (AMD EPYC).", "Together these used 24 vCPU-minutes."]}}